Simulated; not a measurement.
{"formula": "BeAlSiO4(OH)", "space_group": "P2_1/c", "property": "the elastic constants, and the bulk, shear and Young's moduli, in a hybrid", "method": {"name": "small strains in a hybrid, starting from the crystal as relaxed in r²SCANh", "program": "dft", "run_in": "r²SCANh", "as_run": ["The DFT code strained the relaxed crystal in r²SCANh. Its stresses are corrected for a coarse k-mesh by runs of r²SCAN."], "in_general": "The crystal is strained slightly along each independent direction, in the hybrid that relaxed it and its own magnetic order. Each cell's atoms are relaxed on a coarse k-mesh, and r²SCAN's change of stress on a fine one corrects for that, except in a magnetic or correlated insulator, or where a strain nearly closes r²SCAN's gap. The moduli are Hill's means at 0 K. The DFT code relaxes the crystal and each strained cell's atoms, and gives the stresses. Our own scripts combine them and fit the constants."}, "notes": ["The DFT code strained the relaxed crystal in r²SCANh. Its stresses are corrected for a coarse k-mesh by runs of r²SCAN."], "structure": {"cell": {"a": 4.621, "b": 14.297, "c": 4.767, "beta": 100.26}, "sites": [["Be", "4e", 0.0428, 0.1989, 0.3263], ["Al", "4e", 0.4576, 0.5549, 0.2486], ["H", "4e", 0.512, 0.2045, 0.4766], ["Si", "4e", 0.0364, 0.6003, 0.6771], ["O", "4e", 0.026, 0.7001, 0.8433], ["O", "4e", 0.152, 0.6229, 0.3791], ["O", "4e", 0.2634, 0.5324, 0.8815], ["O", "4e", 0.2887, 0.0531, 0.8991], ["O", "4e", 0.3786, 0.1679, 0.3416]], "relaxed_in": "r²SCANh", "starting_structure": "a measured one from the Crystallography Open Database"}, "values": {"bulk_modulus_in_GPa": 161, "shear_modulus_in_GPa": 103, "Young's_modulus_in_GPa": 254}, "notes_on_the_results": {"notes": ["Elastic constants in GPa (atoms relaxed under strains of about 1%, x along a and y in the plane of a and b): C₁₁ = 303, C₁₂ = 88.0, C₁₃ = 106, C₂₂ = 269, C₂₃ = 83.7, C₃₃ = 332, C₄₄ = 111, C₅₅ = 117, C₆₆ = 84.5, C₁₅ = 17.4, C₂₅ = 16.3, C₃₅ = −10.5, C₄₆ = 13.0.", "A polycrystal, by Hill's mean: bulk modulus 161 GPa, shear modulus 103 GPa, Young's modulus 254 GPa, Poisson's ratio 0.24.", "Held at the hybrid's lattice and not its own, and with its atoms relaxed, r²SCAN gives a bulk modulus of 161 GPa and a shear modulus of 101 GPa."]}, "run_times": {"this_calculation": ["r²SCAN relaxation in a fixed cell for the elastic constants, 9 runs (36 atoms, 72 k-points): from 16 s (5 steps) to 46 s (6 steps) on 16 vCPUs, summing to 4.3 min.", "r²SCANh relaxation in a fixed cell for the elastic constants, 8 runs (36 atoms, 12 k-points): from 11 s (3 steps) to 53 s (4 steps) on 16 vCPUs, summing to 2.8 min.", "r²SCAN single point for the elastic constants, 8 runs (36 atoms, 12 k-points): 9 to 10 s each on 4 vCPUs (Intel Xeon), summing to 79 s.", "r²SCAN single point for the elastic constants, 8 runs (36 atoms, 72 k-points): 6 to 9 s each on 16 vCPUs (AMD EPYC), summing to 61 s.", "Together these used 2.2 vCPU-hours."]}}